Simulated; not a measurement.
{"step": "Ir(CH2CHCH2)(CO)3* + O* → Ir(CH2CHCH2)(CO)2* + CO2*", "covered_by": "O*, 14 in the cell, or 7.7 a nm²", "face": "Ir(211)", "about": "Part of a network of reactions for the thermal atomic layer deposition of Ir on itself. The slab was cut from the crystal at rev-vdW-DF2's lattice (a = 3.859 Å), and is 8.5 Å thick, with its lowest 50% of atoms held. It has (111) terraces three atoms wide, between (100) steps. In rev-vdW-DF2's tests of this slab with Cl, CO and an adatom, a finer k-mesh than the energies' moved an energy of adsorption by up to 0.008 eV (0.4%), a wider cell (where the site was the same) by 0.009 eV (0.5%), and more held layers by 0.02 eV (1.2%), where the percentages are of those energies' mean size.", "method": "Plane-wave PAW DFT in our DFT code. rev-vdW-DF2 made the structures and vibrations, from starts that learned potentials proposed, and r²SCAN+rVV10, optB88-vdW and RPBE are single points on those structures. optB88-vdW is close kin to rev-vdW-DF2, so their agreement shows little. RPBE has no dispersion, so it binds large fragments too weakly, to the slab and to each other. A star marks what is adsorbed. Energies are electronic, with no zero-point energy unless they say so. PET-MAD ran with D3 dispersion. The slab is Ir120, with its lowest 60 atoms held, in a cell of 1.82 nm² by 25 Å, with a dipole correction. Its k-mesh is 2×2 shifted for structures and 2×2 shifted for energies, which are extrapolated from a Gaussian smearing of 0.2 eV. Each energy had a search for lower electronic states. rev-vdW-DF2's also tested for a magnet, and the other methods have spin only where it found one. In a bond or a structure the slab's atoms are marked (s) and the layer's (l), and z is from the slab's highest atom under the layer alone. Atoms count as bonded within 1.22 times the sum of their covalent radii plus 0.1 Å, and hollows of different stacking aren't told apart. Wavenumbers are with the slab held still, so by the reduced mass the stretch of a bond to one of its atoms is too low, by up to about half where that atom is much the lighter. The layer is held still too, so the stretch of a heavy atom's bond to one of its light atoms can be several times too low. The layer's copies are spectators, and whatever the equation names is added to them. Every structure has that same count, which stay whole on the slab but are arranged anew, and its energy is taken against the layer alone, as its own search arranged it, which needn't be the lowest way. What is added can squeeze the spectators into the rest of a small cell, which can cost more than on a wide face at this coverage. Only a metal atom that is added, bare or in a complex, may bond to spectators, and not if one of its ligands is their like. Any other bond to one counts as another species, and so as another step. Whether such a layer would form, or last at a process's temperature, isn't tested here. Each reactant and product is at its lowest found, in a cell of its own with the whole layer. But Ir(CH2CHCH2)(CO)3* was sought by landing the free molecule, so a lower form may lie behind a barrier. A path may pass through such a form, and the values still count from the given one.", "the_layer_alone_in_rev-vdW-DF2": {"copies_by_their_bonds": {"O to 2 Ir": 10, "O to 3 Ir": 4}}, "search": "The learned potential PET-MAD began 36 scans and 80 guesses with the bonds half made, tried tops in 64 further arrangements of the spectators, and refined the lowest. A further search put DFT's top on the clean face among the spectators. DFT tried only the lowest few paths, and a lower one may exist. Moves between sites, of the spectators too, are taken to be faster than the step.", "known_errors": ["Against 15 barriers of small molecules on Ru, Rh, Ir and NiAl, derived from measurements (three are those of functionals that match molecular beams, one of them RPBE), the mean absolute error was 0.41 eV (46% of the mean size) in rev-vdW-DF2, 0.50 (55%) in r²SCAN+rVV10, 0.35 (39%) in optB88-vdW and 0.16 (18%) in RPBE. On average rev-vdW-DF2 put the 7 from the gas 0.56 eV (77%) too low, the 5 splittings on the surface 0.29 eV (31%) too low and the 3 recombinations 0.28 eV (22%) too high. In rev-vdW-DF2, 29 differences between them of over 0.2 eV (0.87 on average) were 58% off, and 86% had the right sign. So rev-vdW-DF2 missed our pass mark (0.2 eV and 25%, with differences under 50% off and 85% right in sign). RPBE met it. Trends between faces are barely tested. No measured case had a halogen, a precursor or a large ligand, or was on Mo or a silicide.", "In all 26 whole reactions that were checked against tabulated enthalpies (of metal halides, carbonyls and RuO₄), all four methods put the way from the gaseous precursor to the film too far uphill, by a mean 1.6 to 1.9 eV a molecule (47% to 57% of the mean size). Their spread doesn't show this error, and how it's shared among the steps is unknown.", "That check is of clean faces. Among spectators only two values were checked, water's binding among O on Ru and CO's barrier to burning among O on Rh (with 0.44 of a layer, against the measured 0.5), and the mean absolute error was 0.18 eV (20% of the mean size) in rev-vdW-DF2, 0.33 (37%) in r²SCAN+rVV10, 0.18 (21%) in optB88-vdW and 0.27 (30%) in RPBE. These are too few for a pass.", "A lower arrangement may exist. A fragment that is no step's reactant has seldom had such a start.", "Of 161 random states and tops on covered faces, a search twice as long from another seed found one lower by over 0.1 eV for 29 (18%), by 1.12 eV at most, and only a higher one for 25. It found one for 1 of the 2 that had none.", "In 14 random cases with no spin in the narrower cells, VASP's r²SCAN+rVV10 gave the saddles' heights over their two ends within 0.008 eV of this program's on average (1.0% of their mean size), and 0.04 eV at worst."], "outcome": "The top is a saddle that was converged on DFT's forces, with a negative curvature along its mode. DFT relaxations from its two sides gave the structures before and after it. Those could stop at 0.05 eV/Å, so either may be a shelf and no true minimum.", "top_above_the_reactants_eV": {"covered": {"rev-vdW-DF2": 1.09, "r²SCAN+rVV10": 0.91, "optB88-vdW": 1.28, "RPBE": 1.61, "range": "0.70 eV, 57% of their mean size (0.37 eV without RPBE)"}, "clean": {"rev-vdW-DF2": 1.31, "r²SCAN+rVV10": 1.24, "optB88-vdW": 1.42, "RPBE": 1.66}}, "rise_of_the_top_from_the_clean_face_eV": {"rev-vdW-DF2": 3.36, "r²SCAN+rVV10": 3.26, "optB88-vdW": 3.36, "RPBE": 4.12, "range": "0.86 eV, 24% of their mean size (0.10 eV without RPBE)", "signs": "agree"}, "rates": {"about": "By transition-state theory, at kT/h over the highest in free energy of the top and the two sides, with no tunnelling, diffusion or count of equivalent paths. Where two fragments meet, a constant is per site, and is to be multiplied by both coverages. The adsorbate's atoms vibrate harmonically on a rigid slab, with imaginary modes and those under 50 cm⁻¹ raised to that, which understates the entropy of what is loosely bound. They leave out the layer's own vibrations and the entropy of its arrangements. The products apart have no energy here, so no rise to them is counted.", "°C": [200, 300, 400], "forward": {"rev-vdW-DF2_zero_point_change_to_the_top_eV": -0.02, "rev-vdW-DF2_prefactor_over_the_top_at_300_°C_per_s": "1.3e+12", "log10_rate_constant_per_s": {"rev-vdW-DF2": [0.8, 2.7, 4.1], "r²SCAN+rVV10": [2.6, 4.3, 5.5], "optB88-vdW": [-1.3, 1.0, 2.7], "RPBE": [-4.8, -1.8, 0.2], "range": [7.4, 6.1, 5.3], "range_without_RPBE": [3.9, 3.3, 2.8]}}}, "in_rev-vdW-DF2": {"apart": {"Ir(CH2CHCH2)(CO)3*": "Ir to 4 Ir; C to 1 Ir (×4)", "O*": "O to 3 Ir"}, "along_the_path": {"before": {"eV_against_the_top_on_the_structures_mesh": -0.27, "parting_Ir1–C10_Å": 2.04, "forming_C10–O16_Å": 2.86, "bonded": "Ir to 5 Ir; C to 1 Ir (×3); C to 2 Ir; O to 1 Ir; O to 2 Ir"}, "top": {"eV_against_the_top_on_the_structures_mesh": 0.0, "parting_Ir1–C10_Å": 2.1, "forming_C10–O16_Å": 2.01, "bonded": "Ir to 5 Ir; C to 1 Ir (×4); O to 1 Ir; O to 2 Ir"}, "after": {"eV_against_the_top_on_the_structures_mesh": -1.34, "parting_Ir1–C10_Å": 3.61, "forming_C10–O16_Å": 1.27, "bonded": "Ir to 5 Ir; C to 1 Ir (×4); O to 1 Ir (×2)"}}, "at_the_top": {"bonds_to_the_slab_Å": {"Ir1–Ir(s)": [2.71, 2.77, 2.78, 2.81, 2.9], "C2–Ir(s)": [2.18], "C5–Ir(s)": [2.26], "C10–Ir(s)": [2.05], "O11–Ir(s)": [2.21], "C14–Ir(s)": [2.01], "O16–Ir(s)": [1.98, 2.0]}, "own_bonds_Å": {"C2–C5": 1.42, "Ir1–C7": 2.2, "C5–C7": 1.48, "Ir1–C10": 2.1, "C10–O11": 1.23, "Ir1–C12": 1.89, "C12–O13": 1.15, "Ir1–C14": 2.11, "C14–O15": 1.18}, "bader_charge_e": -0.77, "bader_charges_e": {"Ir1": 0.45, "C2": -0.1, "C5": -0.09, "C7": -0.1, "C10": 0.78, "O11": -1.06, "C12": 1.05, "O13": -1.06, "C14": 0.84, "O15": -1.05, "O16": -0.76}, "work_function_eV": {"the_layer_alone": 6.82, "with_it": 6.14}, "wavenumbers_cm-1": "315i 64 76 83 95 112 126 135 194 212 221 254 300 327 340 371 374 398 410 422 443 446 459 475 502 535 547 575 764 791 889 900 964 1034 1077 1153 1185 1344 1409 1450 1491 1821 2050 2962 2989 3022 3034 3117", "to_the_nearest_spectators_Å": ["H6–O(l) 2.26", "H9–O(l) 2.63", "H3–O(l) 2.64"], "structure_Å": "Ir1 0.00 0.00 0.94; C2 -3.00 0.84 2.07; H3 -4.05 1.11 2.19; H4 -2.73 -0.13 2.49; C5 -2.05 1.89 1.98; H6 -2.43 2.91 2.12; C7 -0.58 1.75 2.13; H8 -0.27 1.60 3.18; H9 -0.04 2.62 1.73; C10 0.84 -1.88 0.55; O11 1.81 -2.44 1.05; C12 -0.25 -0.75 2.66; O13 -0.38 -1.18 3.72; C14 1.96 0.69 1.31; O15 2.44 1.04 2.32; O16 -0.77 -2.94 1.09; Ir(s) 0.44 -1.41 -1.41; Ir(s) -0.13 1.32 -1.54; Ir(s) 2.35 0.54 -0.66; Ir(s) -2.37 0.88 -0.02; Ir(s) -1.87 -1.77 -0.07; Ir(s) 2.92 -2.31 -0.86; Ir(s) -1.14 -4.54 -0.04; O(l) -2.58 4.94 1.15; O(l) 1.62 4.39 0.70; O(l) -4.86 3.15 0.72"}}, "notes": ["Some of the clean face's values are from a cell of another width."], "doubts": ["Some of these results are doubtful; see the notes after them."], "notes_on_the_results": {"doubts": ["In rev-vdW-DF2 1 of 6 starts of Ir(CH2CHCH2)(CO)3* didn't stay as they were. The lowest of those became Ir(CH2CHCH2)(CO)2* + CO*, 1.41 eV below the given state, which may be short-lived.", "On PET-MAD 10 of 56 starts of Ir(CH2CHCH2)(CO)3* broke up, so it may split where it reaches the slab, as most of those starts put it in a ready hole in the layer. Its state is only the lowest that stayed whole.", "In rev-vdW-DF2 2 of 6 starts of Ir(CH2CHCH2)(CO)3* on the clean face didn't stay as they were. The lowest of those became Ir(CH2CHCH2)(CO)* + 2 CO*, 1.50 eV below the given state, which may be short-lived.", "On PET-MAD 45 of 112 starts of Ir(CH2CHCH2)(CO)3* on the clean face broke up, so it may split as it lands. Its state is only the lowest that stayed whole."]}, "run_times": ["a search for a fragment's layers with the learned potential PET-MAD (158 atoms): 4,424 s on 16 vCPUs (AMD EPYC).", "anneals by molecular dynamics, and relaxations with a learned potential, and not DFT (134 atoms): 85 s on one shared H100.", "relaxations with a learned potential, and not DFT (134 atoms): 1 s on one shared H100.", "rev-vdW-DF2 relaxation of a slab in our DFT code, 4 runs (134 atoms): 183 to 268 s each on 16 vCPUs (AMD EPYC, Intel Xeon).", "rev-vdW-DF2 single point on a slab in our DFT code, with a search for lower electronic states, 3 runs (134 to 150 atoms): 117 to 906 s each on 16 vCPUs (AMD EPYC).", "a search for a fragment's poses with the learned potential PET-MAD (135 atoms): 3,996 s on 16 vCPUs (Intel Xeon).", "a search for a step's saddles with the learned potential PET-MAD, 3 runs (136 to 150 atoms): 1,058 to 8,597 s each on 16 vCPUs (AMD EPYC, Intel Xeon).", "a search for a fragment's poses among spectators with the learned potential PET-MAD (149 atoms): 1,717 s on 16 vCPUs (Intel Xeon).", "rev-vdW-DF2 search for a saddle and its ends in our DFT code, with the learned potential PET-MAD choosing the steps, 3 runs (150 atoms): 2,573 to 3,668 s each on 16 vCPUs (AMD EPYC, Intel Xeon).", "r²SCAN+rVV10 single point on a slab in our DFT code, with a search for lower electronic states, 2 runs (134 to 150 atoms): 521 to 695 s each on 16 vCPUs (Intel Xeon).", "optB88-vdW single point on a slab in our DFT code, with a search for lower electronic states, 2 runs (134 to 150 atoms): 153 to 156 s each on 16 vCPUs (Intel Xeon).", "RPBE single point on a slab in our DFT code, with a search for lower electronic states, 2 runs (134 to 150 atoms): 66 to 170 s each on 16 vCPUs (AMD EPYC, Intel Xeon).", "rev-vdW-DF2 force constants of an adsorbate by finite differences in our DFT code, 3 runs (150 atoms): 1,675 to 2,762 s each on 16 vCPUs (AMD EPYC, Intel Xeon)."]}